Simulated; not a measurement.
{"formula": "ScCoRuP2", "space_group": "I-4m2", "property": "Bader charges", "method": {"name": "r²SCAN, with Bader's analysis of the density", "program": "our DFT code", "known_error": "In our tests on over 100 crystals, our DFT code's and VASP's mean charges of an element differed by 0.01 e in the median, and by about 0.3 e at most, in perchlorates, where our DFT code's match a calculation with all the electrons."}, "notes": ["A Bader charge is not an oxidation state: in a salt it's usually smaller, and in an alloy it also counts how the atoms share the space.", "Our own script averages the atoms' charges, and gives any maximum of the density on a bond between two like atoms of a non-metal or metalloid to those atoms.", "Electrons between the atoms, as in an electride, count as an atom's unless the density has a maximum there.", "The remaining notes are on the crystal's structure and ground state.", "r²SCAN puts the magnetic metals Cr, Fe and Co too low in energy beside many of their compounds, so one that has been made can seem unstable, most of all where that element is among its competing phases."], "values": {"mean_charges_e": {"Sc": 1.62, "Co": 0.02, "Ru": -0.38, "P": -0.63}, "mean_basin_volumes_Å3": {"Sc": 10.6, "Co": 11.3, "Ru": 15.6, "P": 15.2}}, "structure": {"cell": {"a": 3.801, "c": 9.412}, "sites": [["Sc", "2a", 0, 0, 0], ["Co", "2c", 0, 0.5, 0.25], ["Ru", "2d", 0, 0.5, 0.75], ["P", "4e", 0, 0, 0.3818]], "relaxed_in": "r²SCAN", "starting_structure": "a calculated one from the Alexandria database"}, "ground_state": {"method": "r²SCAN", "program": "our DFT code", "energy_above_hull_meV_per_atom": 62, "magnetic_order": "none"}, "run_times": {"this_property": ["Our DFT code, r²SCAN single point with Bader charges (5 atoms, 1,600 k-points): 23 s on 4 vCPUs (AMD EPYC)."]}}